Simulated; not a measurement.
{"formula": "MnGa2O4", "space_group": "Imma", "property": "magnetic ordering temperature, exchange couplings and magnons", "method": {"name": "r²SCAN linear response, with a classical Monte Carlo", "program": "The DFT code and UppASD 6.0.2", "known_error": "On insulators it came within a fifth of the measured ordering temperature for 10 of 16 in our first test, but within a quarter for only 3 of 11 in a second, where it gave 0.5 to 5 times the measured one."}, "notes": ["The spins are turned slightly, with all the electrons free to relax, and the energy is mapped on E = −Σ J e·e over pairs of unit vectors, so a positive J favours parallel spins.", "The response is on a k-mesh of 400 points, with 292 empty bands and a smearing of 0.1 eV.", "The response leaves out the U with which the crystal was relaxed.", "The Curie–Weiss temperature is much rougher than an ordering temperature, and can have the wrong sign where couplings compete.", "The remaining notes are on the crystal's structure and ground state.", "In our tests on oxides of divalent Mn or Ni, the gap in r²SCAN with a U was mostly too narrow, by up to 1.8 eV.", "r²SCAN+U can choose the wrong magnetic order, or give one to a crystal that really has none."], "caution": "Some of these results are doubtful; see the notes after them.", "values": {"neel_temperature_K": null}, "structure": {"cell": {"a": 5.843, "b": 6.056, "c": 8.453}, "sites": [["Mn", "4c", 0.25, 0.25, 0.25], ["Ga", "4a", 0, 0, 0], ["Ga", "4e", 0, 0.25, 0.638], ["O", "8h", 0, 0.0026, 0.7681], ["O", "8i", 0.2357, 0.25, 0.995]], "relaxed_in": "r²SCAN+U (U = 1.7 eV on Mn)", "starting_structure": "a guess, made by putting other elements into another crystal's structure, and relaxing or resizing it with learned potentials"}, "ground_state": {"method": "r²SCAN+U", "program": "dft", "energy_above_hull_meV_per_atom": 66, "magnetic_order": "antiferromagnetic"}, "notes_on_the_results": {"notes": ["Since this calculation closes the gap, none of the figures below is given as a value.", "In this calculation it is a metal, although the ground state has a gap, so what follows are a metal's couplings and may be far from the insulator's. Its spins are Mn 4.95 μB, with what they induce around them.", "The chief couplings in meV, each with the first atom's number of such neighbours and how their spins lie: Mn–Mn −26.9 (2 at 2.92 Å, opposed), −0.26 (4 at 5.20 Å, parallel), −1.1 (8 at 5.96 Å, opposed), −1.4 (2 at 6.06 Å, parallel), −0.42 (4 at 6.72 Å, opposed).", "All of one atom's couplings add up to: Mn +60.2 meV. In such a sum each counts as positive where it favours this order. The model fades them out between 7 and 14 Å, and each sum is of the faded ones, though the chief couplings are given whole. In the model, parallel spins lie 64 meV per spin above this order, with the structure held.", "In the model this order is stable against every small turn, so no spiral, canting or other order lies lower.", "In a classical Monte Carlo (UppASD) it orders at 94 K, against 233 K in mean field. The Curie–Weiss temperature is −265 K.", "Magnons, by UppASD's linear spin-wave theory without anisotropy: their band is 26 meV wide, and long waves travel at 11 km/s in the fastest direction and 2.7 in the slowest. The higher magnons would be broadened by the electrons' spin flips.", "The remaining notes are on the crystal's structure and ground state.", "The crystal lies 66 meV per atom above another structure of this formula, one built by analogy with a form of CoGa₂O₄, in space group Fd-3m."]}, "run_times": {"this_property": ["r²SCAN single point (28 atoms, 72 k-points, spin-polarised, light settings): 20 s on 16 vCPUs (Intel Xeon).", "r²SCAN single point with exchange couplings (28 atoms, 400 k-points, spin-polarised): 2.5 h on 32 vCPUs (Intel Xeon).", "UppASD, classical Heisenberg Monte Carlo temperature scan with the model's ground state and spin waves (4 spins and 308 couplings per cell, supercells of some thousands of spins): 25 s on 16 vCPUs (AMD EPYC).", "Together these used 81 vCPU-hours."]}}